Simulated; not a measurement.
{"formula": "Ti3Fe2Ni", "space_group": "P4/mmm", "property": "magnetic ground state among collinear orders", "method": {"name": "r²SCAN", "program": "dft", "known_error": "On metals of V to Ni other than oxides and halides in our tests, it told rightly whether a magnet has a net moment or is an antiferromagnet in 82 of 96, made strong magnets' net moments 14% too large on average, and gave moments to 13 of 22 that have no magnetic order. Its competing phases and elements may have used any of our builds. Put on one zero, their energies agreed within 0.13 meV per atom in nine of ten, but about one magnetic run in fifty ended in another state."}, "notes": ["The moments are spins alone, and a site's is that within a sphere whose radius is about 0.4 of its atom's shortest bond.", "A label such as Ti1 counts that element's sites, in the structure's order.", "The polarisation is averaged over about 0.1 eV.", "Moments that are too large can reverse the polarisation's sign, as they do in iron.", "r²SCAN puts the magnetic metals Cr, Fe and Co too low in energy beside many of their compounds, so one that has been made can seem unstable, most of all where that element is among its competing phases.", "In our tests r²SCAN made most magnetic metals' net moments too large, a few by over half. A weak moment can be several times too large, and even a large one may not be real."], "caution": "Some of these results are doubtful; see the notes after them.", "values": {"magnetic_order": "ferrimagnetic", "kind_of_order_is_decided_in_this_method": true, "net_moment_μB_per_formula_unit": 0.97, "magnetisation_T": 0.14, "site_moments_μB": {"Ti1": -0.7, "Ti2": -0.41, "Fe": 1.54, "Ni": 0.24}, "spin_polarisation_at_fermi_level_percent": 13, "list_of_orders": [{"order": "the ground state's order (spins opposed in all of the Fe–Ti1 pairs at 2.60 Å, none of the Fe–Ni pairs at 2.93 Å, none of the Fe–Fe pairs at 3.00 Å, none of the Ni–Ni pairs at 3.00 Å and all of the Ni–Ti1 pairs at 4.92 Å)", "energy_meV_per_magnetic_atom": 0}, {"order": "spins opposed in all of the Fe–Ti1 pairs at 2.60 Å and none of the Fe–Fe pairs at 3.00 Å (no moment on Ni)", "energy_meV_per_magnetic_atom": 23}, {"order": "spins opposed in none of the Fe–Ni pairs at 2.93 Å, half of the Fe–Fe pairs at 3.00 Å and half of the Ni–Ni pairs at 3.00 Å (no moment on Ti and 1.1 μB on Fe)", "energy_meV_per_magnetic_atom": 58}]}, "structure": {"cell": {"a": 2.994, "c": 8.898}, "sites": [["Ti", "1a", 0, 0, 0], ["Ti", "2g", 0, 0, 0.3291], ["Fe", "2h", 0.5, 0.5, 0.1705], ["Ni", "1d", 0.5, 0.5, 0.5]], "relaxed_in": "r²SCAN", "starting_structure": "a calculated one from the Alexandria database"}, "ground_state": {"method": "r²SCAN", "program": "dft", "energy_above_hull_meV_per_atom": 15}, "notes_on_the_results": {"notes": ["By their coarse meshes of k-points, the list's energies can be several meV off.", "This is the lowest state found from 20 collinear starts. The list's distances and energies, per Fe, are from rougher runs with fewer k-points, on the structure relaxed from parallel spins. Some spins of a parallel start turned over by themselves, so there is no relaxed parallel state to compare with. The list leaves out further states, from +63 up."]}}